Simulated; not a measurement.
{"formula": "La2MgMoO6", "space_group": "P-1", "property": "band gap and magnetic moments under pressure", "method": {"name": "r²SCAN+U (U = 2.7 eV on Mo), from cells of slightly less and more volume with the shape and atoms relaxed, at 0 K", "program": "dft", "known_error": "In our tests of r²SCAN on nine mostly stiff crystals without moments, the gap's dE/d ln V was on average 1.0 eV from the measured one and its dE/dP 7 meV per GPa, though a soft crystal's error per GPa can be many times that, and those tests say nothing of a magnet's slopes."}, "notes": ["The remaining notes are on the crystal's structure and ground state.", "The gap in r²SCAN+U may be too narrow, but a U on Mo or W can also open a gap in a crystal that is really a metal.", "r²SCAN+U can choose the wrong magnetic order, or give one to a crystal that really has none."], "caution": "Some of these results are doubtful; see the notes after them.", "structure": {"cell": {"a": 5.607, "b": 5.604, "c": 5.598, "alpha": 90.17, "beta": 118.8, "gamma": 119.79}, "sites": [["La", "2i", 0.4898, 0.7377, 0.2357], ["Mg", "1a", 0, 0, 0], ["Mo", "1g", 0, 0.5, 0.5], ["O", "2i", 0.0138, 0.6993, 0.8088], ["O", "2i", 0.0888, 0.8392, 0.3488], ["O", "2i", 0.4966, 0.3063, 0.1987]], "relaxed_in": "r²SCAN+U (U = 2.7 eV on Mo)", "starting_structure": "a calculated one from the Alexandria database"}, "values": {"gap_slope_with_pressure_meV_per_GPa": -2.1, "gap_slope_with_log_volume_eV": 0.32, "least_direct_gap_slope_with_log_volume_eV": 0.18, "log_moment_slope_with_log_volume": 0.23, "hydrostatic_bulk_modulus_GPa": 149}, "ground_state": {"method": "r²SCAN+U", "program": "dft", "energy_above_hull_meV_per_atom": 0, "band_gap_eV": 1.56, "magnetic_order": "antiferromagnetic"}, "notes_on_the_results": {"notes": ["With 2% less and more volume (steps of 0.02 in ln V), and the shape and atoms relaxed, in the same magnetic order, the pressure changes by +3.14 and −2.84 GPa, which is a bulk modulus of 149 GPa. Each 1% of volume changes a by 0.40%, b by 0.35% and c by 0.37%, and the angles too.", "The r²SCAN+U gap changes by −5 meV when squeezed and by +8 meV when stretched, so dE/d ln V is 0.32 eV and dE/dP is −2.1 meV per GPa.", "The least direct gap changes by −2 meV when squeezed and by +5 meV when stretched, so its dE/d ln V is 0.18 eV and its dE/dP is −1.2 meV per GPa. The two sides differ, so that slope is rough.", "The integral of the spin density's size, which is 0.21 μB per atom, changes by −0.48% when squeezed and by +0.44% when stretched, so d ln m/d ln V is 0.23.", "A slope of under 1 eV in the volume is within the method's error, so even its sign is unsure.", "The remaining notes are on the crystal's structure and ground state.", "Learned potentials relaxed some other structures of this formula and put them higher, and DFT didn't calculate them, so one may still be lower."]}, "run_times": {"this_property": ["r²SCAN+U relaxation in a fixed cell, 9 runs (20 atoms, 150 k-points, spin-polarised): from 42 s (3 steps) to 94 s (4 steps) on 16 vCPUs (AMD EPYC), summing to 9.4 min.", "r²SCAN+U single point with band energies, 3 runs (20 atoms, 150 k-points, spin-polarised): from 26 s to 38 s (both of those: bands at 63 k-points) on 16 vCPUs (AMD EPYC), summing to 1.7 min.", "Together these used 3.0 vCPU-hours."]}}